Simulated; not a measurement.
{"formula": "Cs2AgBiBr6", "space_group": "Fm-3m", "property": "the optical frequencies, with the atoms that move in each", "method": {"name": "lattice dynamics at Γ, starting from the crystal as relaxed in vdW-DF3-opt2", "program": "VASP 6.6.1", "run_in": "vdW-DF3-opt2", "as_run": ["VASP calculated the vibrations at Γ from displacements in vdW-DF3-opt2, for the relaxed crystal."], "in_general": "The harmonic frequencies at the zone centre of the primitive cell are calculated in the ground state's own method and magnetic order, for a metal or an insulator. They leave out the longitudinal shift, anharmonicity and the rest of the zone, so they can't show that a crystal is stable. Against 15 or more crystals' measurements, r²SCAN's and HSE06's highest frequency was typically 2 or 3% off, more if soft. Our DFT code gives the force constants, or VASP the forces on displaced atoms, from which our own scripts take them. The scripts impose the crystal's symmetry and the acoustic sum rule, and find the modes."}, "notes": ["VASP calculated the vibrations at Γ from displacements in vdW-DF3-opt2, for the relaxed crystal."], "caution": "Some of these results are doubtful; see the notes after them.", "values": {"lowest_optical_vibration_at_Γ_in_cm⁻¹": -20, "highest_vibration_at_Γ_without_the_longitudinal_shift_in_cm⁻¹": 176}, "structure": {"cell": {"a": 11.248}, "sites": [["Cs", "8c", 0.25, 0.25, 0.25], ["Ag", "4a", 0, 0, 0], ["Bi", "4b", 0.5, 0.5, 0.5], ["Br", "24e", 0.2465, 0, 0]], "relaxed_in": "vdW-DF3-opt2", "starting_structure": "a calculated one from the Materials Project"}, "notes_on_the_results": {"notes": ["Optical vibrations at Γ in cm⁻¹, each with the element that has the largest share of its kinetic energy: 20i (×3, 100% Br), 36 (×3, 99% Cs), 36 (×3, 67% Cs), 41 (×3, 100% Br), 50 (×3, 69% Br), 66 (×3, 99% Br), 102 (×3, 60% Ag), 136 (×2, 100% Br), 148 (×3, 73% Br), 176 (100% Br). In a polar crystal these are the transverse frequencies.", "An imaginary frequency means that in vdW-DF3-opt2 the crystal would distort along that vibration. Moving the atoms along the vibration at 20i cm⁻¹ would lower the space group to I4/m, R-3 or C2/m, or further, depending on how its components are combined.", "With an imaginary vibration, no element's frequency in step with its copies is given, nor the root mean square of all."], "on_the_method": {"caveats": ["An imaginary frequency means that in vdW-DF3-opt2 the crystal would distort along that vibration."]}}, "run_times": {"this_calculation": ["VASP, vdW-DF3-opt2 forces in one displaced cell for Γ phonons, 6 runs (10 atoms, 4×4×4 k-mesh): 1.8 to 2.7 min each on 16 vCPUs, summing to 14 min."]}}